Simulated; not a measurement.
{"formula": "C6H6AgNO3S", "space_group": "P2_1/c", "property": "point defect", "of": {"defect": "Ag vacancy"}, "method": {"name": "r²SCAN+rVV10 supercell at one k-point, searched from several starting structures in PBEsol, corrected for its size, and set against HSE06's band edges", "program": "VASP 6.6.1, with our DFT code for the band edges and the permittivity, and pydefect 0.10.1 for the correction", "known_error": "This sort of defect wasn't checked systematically, but donors' levels deeper than 0.1 eV were 0.4 eV from measured ones on average, and anion vacancies' 0.6 eV, and localised holes were up to 0.8 eV too deep; formation energies were 0.5 eV off for Schottky and Frenkel pairs, nearly all in halides, and a like calculation of neutral oxygen vacancies was 0.8 eV off."}, "notes": ["Charges from +3 to −1 were calculated, in a supercell of 72 atoms whose images lie 8.8 Å apart. There, at one mean-value k-point, away from Γ, VASP relaxed eight defect structures with PBEsol, and then, with r²SCAN+rVV10, the best at each charge that the defect held. A relaxation stops, often at its first step in the second functional, once it is predicted to gain under 4 meV more in the first or 8 meV in the second, and that gain is counted. One that runs out of steps may have up to 50 meV left. The size correction (after Kumagai and Oba) uses a static permittivity of 4.2 to 5.2 by axis.", "The remaining notes are on the crystal's structure and ground state.", "r²SCAN+rVV10 puts Cu's and Ag's filled d levels too high, so such a compound's gap is typically 0.6 to 1.1 eV too narrow, and can close."], "caution": "Some of these results are doubtful; see the notes after them.", "values": {"host_band_gap_eV": 4.22, "stable_charges": [0, -1], "further_charges_may_be_stable": true, "transition_levels": [{"charges": "0/-1", "above_valence_band_eV": 1.54, "below_conduction_band_eV": 2.69, "kind": "hole localised at the defect"}], "formation_energy_with_fermi_level_at_valence_band_top_eV": {"0": 0.31, "-1": 1.85}, "formation_energy_with_fermi_level_in_mid_gap_eV": -0.27, "growth_for_these_energies": {"chemical_potentials_from_elements_at_0_K_eV": {"Ag": -0.12}, "in_equilibrium_with": ["the phases into which the crystal would decompose, in its place", "elemental C", "solid AgS₂ (structure by analogy)", "solid Ag₂S from the Materials Project", "solid H₂O from the Materials Project", "solid (NH₄)₄(CO₃)(HCO₃)₂·H₂O from the Materials Project", "solid NH₄HCO₃ from the Materials Project"]}, "unpaired_electrons": {"0": 1, "-1": 0}}, "structure": {"cell": {"a": 9.104, "b": 8.778, "c": 9.383, "beta": 100.9}, "sites": [["Ag", "4e", 0.0398, 0.2173, 0.1153], ["C", "4e", 0.3257, 0.093, 0.6258], ["C", "4e", 0.3716, 0.615, 0.7571], ["C", "4e", 0.3812, 0.0334, 0.7633], ["C", "4e", 0.4224, 0.1648, 0.5476], ["C", "4e", 0.4265, 0.676, 0.8941], ["C", "4e", 0.4674, 0.5433, 0.6793], ["O", "4e", 0.1067, 0.5046, 0.7608], ["O", "4e", 0.1247, 0.7263, 0.2069], ["O", "4e", 0.1652, 0.5822, 0.5285], ["N", "4e", 0.1712, 0.0803, 0.5673], ["H", "4e", 0.127, -0.0101, 0.613], ["H", "4e", 0.1519, 0.0657, 0.4573], ["H", "4e", 0.3053, 0.522, 0.3231], ["H", "4e", 0.3513, 0.7319, 0.9546], ["H", "4e", 0.3789, 0.2103, 0.4403], ["H", "4e", 0.4221, 0.4945, 0.5744], ["S", "4e", 0.1792, 0.6202, 0.6827]], "relaxed_in": "r²SCAN+rVV10", "starting_structure": "a measured one from the Crystallography Open Database"}, "ground_state": {"method": "r²SCAN+rVV10", "program": "our DFT code", "energy_above_hull_meV_per_atom": 235, "magnetic_order": "none"}, "notes_on_the_results": {"notes": ["Aligned by the mean electrostatic potential, HSE06's valence-band top lies 0.51 eV below r²SCAN+rVV10's, and its conduction-band bottom 0.41 eV above r²SCAN+rVV10's, whose gap is 3.30 eV with the supercell's settings. Unless it is said below, a deep level stays put while those edges move, so its depth changes by that edge's shift.", "At the level (0/−1) the hole is localised on and around one N (one with 1 C and 2 H neighbours). Its energy is taken from the orbital that it empties, in the distorted cell with that orbital filled, since r²SCAN would spread it out, and moves with the valence-band top from r²SCAN to HSE06. In our tests holes that spread this far over their neighbours came out 0.2 to 0.3 eV too deep in a cell of the usual size. It isn't known whether the defect can turn positive, since no starting structure put a second hole into the first one's distortion.", "At a charge of −1, its nearest N (at first 2.23 Å away) moves by under 0.05 Å on average, its 3 nearest O (at first 2.39 to 2.44 Å away) move about 0.1 Å outwards, and its nearest H (at first 2.69 Å away) moves about 0.2 Å inwards. At a charge of 0 the defect has the localised hole. 37% of its orbital is on one N, with 43% in all on three C nearby. The N's 2 bonds to H, of 1.01 Å, lengthen by 0.01 Å, and its bond to C, of 1.36 Å, shortens by 0.03 Å.", "By these energies the crystal can't form from H₂, N₂ and O₂ at 1000 K and 1 bar (−0.71 eV for H, −1.03 eV for N and −1.10 eV for O), so, of the growths that its competing phases allow, the one that needs the least of those gases is taken, whether or not it is the best. These energies put the crystal 235 meV per atom above its competing phases of other formulas, so it is taken as level with them, which narrows the chemical potentials' range or fixes them.", "The following capture's numbers are only for information, and aren't settled, since the carrier is loosely trapped, and in GaN such a one's emission came out 0.8 eV too low. At a charge of 0 the defect can capture an electron from the conduction-band bottom, which frees 2.69 eV. The atoms then move, by 2.6 amu^½ Å in mass-weighted distance, and give 0.45 eV to phonons, so the emission peaks at 2.24 eV. Of that relaxation, 0.22 eV is the correction for the cell's size, mostly for the ions' polarisation beyond it. The motion and its forces are only those within the cell. By the forces that set off that motion, the phonons' mean energy is 117 meV, and so the Huang–Rhys factor is 3.8. That makes the band 0.54 eV wide at half its height in the cold, and 0.55 eV at 300 K. The two states' parabolas cross 2.8 eV up, which is the classical barrier to capture without light. Any error in HSE06's gap passes into these energies.", "By this method a hole also traps itself in the perfect crystal, by 0.26 eV, so no more than the rest of its depth binds it to the defect.", "With the Fermi level less than 2.38 eV below the conduction-band bottom its energy is below zero, so it would form until it had pushed the Fermi level back. No growth is in equilibrium with so unstable a crystal. Its own atoms' chemical potentials are on average 0.24 eV higher than those that are used, and one element's may be many times that, which would shift the formation energies, but not the levels.", "HSE06 often makes so wide a gap too narrow, by a few tenths of an eV or, in the widest, by over 2 eV, so levels may lie further from one edge or both than is given, and one just inside the true gap may be missed. The edges' error also passes into the formation energies of charged states, and of those with a shallow or localised carrier."]}, "run_times": {"this_property": ["Our DFT code, r²SCAN single point, 2 runs (72 atoms): 11 s (18 k-points) and 20 s (60 k-points) on 16 vCPUs (AMD EPYC).", "Our DFT code, r²SCAN single point with band energies, 5 runs (72 atoms): from 12 s (24 k-points, bands at 4 k-points) to 28 s (18 k-points, bands at 47 k-points) on 16 vCPUs (AMD EPYC), summing to 1.8 min.", "Our DFT code, HSE06 single point with band energies (72 atoms, 8 k-points, bands at 1 k-point): 2.1 min on 32 vCPUs (Intel Xeon).", "Our DFT code, r²SCAN DFPT Γ-point phonons, permittivity and Born charges with their ground state (72 atoms, 18 k-points, further k-points of its own for the field's response): 3.9 min on 16 vCPUs (AMD EPYC).", "pydefect, finite-size charge corrections, 29 runs: 2 to 5 s each on 4 vCPUs, summing to 85 s.", "Its runs, timed or not, include those on the perfect crystal, and any on an element, but not those behind its hull of competing phases."]}}